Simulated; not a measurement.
{"property": "XPS core-level shifts at a defect", "host": "wurtzite AlN", "formula": "AlN", "space_group": "P6_3mc", "defect": "a vacancy of Al next to a vacancy of N", "symbol": "v_Al–v_N(-2)", "charge": -2, "series": ["Core-level shifts of the host's atoms around native defects in wurtzite AlN"], "method": "Every value is calculated by DFT, and not measured, in the plane-wave PAW program VASP 6.6.1. The cell has 160 sites, on a lattice from r²SCAN in our DFT code, with one mean-value k-point, a cutoff of 410 eV and the PAW files Al_GW and N. The start is the lowest state of this charge in an earlier search of many sites, shapes and spins, in r²SCAN and HSE06. Its relaxation is in the meta-GGA r²SCAN, as a closed shell. That state's bonds, charges and core levels are used to choose at most three atoms, within 5.5 Å of the defect. On that structure, r²SCAN, the screened hybrid HSE06 and the GGA PBEsol give each one's binding energy as the difference of two total energies (ΔSCF), without and with a whole core hole. Its electron leaves the cell, the valence electrons relax, and the atoms and the other core electrons are held. The hole has no spin, and there is no spin–orbit coupling. Such an energy holds a constant of the PAW file, so only its shift is given, from a reference in the same supercell. Our own code aligns each cell with the perfect one by its far atoms' core levels, and takes out the potential of a charged defect's images, as Kumagai and Oba's point charges (Phys. Rev. B 89, 195205) in the crystal's calculated static permittivity. Bader charges are from critic2, with the smooth valence density summed in the whole density's basins, so they can differ from all-electron ones. The warm-ups start from neutral atoms' density, which in a charged cell draws a harmless warning from VASP's mixer (BRMIX).", "definitions": "A positive shift is to a higher binding energy. It's that between two peaks of one sample, with one Fermi level, in the limit of few defects. A defect that moves the Fermi level also moves all the peaks together, which isn't counted. A charged defect's own potential is counted, with no screening by free carriers or by a nearby defect of the other sign. The initial-state part is from the Kohn–Sham core level in the ground state, and the screening part is the rest, which is negative where the electrons screen the hole better than at the reference. The final state is the one that an SCF with a closed shell reached, and there are no satellites, widths or intensities. Few atoms lie beside a dilute defect, so a shift doesn't show that its peak could be seen. A small v is a vacancy.", "lab_check": "This method missed its lab check, whose mark was a mean miss of 25%. On 36 shifts of a host's atom with one or two known bonds changed, r²SCAN's mean miss was 0.63 eV, or 56% of the measured shifts' mean size (59% in HSE06 and 52% in PBEsol). Of the 34 that were measured at 0.3 eV or more, it gave 33 the right sign and 1 almost no shift, but it gave the smaller shift of Si–H in silicon the wrong sign. All are lines of O, C, Si, Ge or As, so no metal's line was checked, and none was measured at a lone defect in a bulk crystal. They are of the same bond at a surface, at an interface or in a film, where its strain, screening and charge differ. Our shift was too large in 13 of the 14 where our defect was charged (mostly O–H), and too small in 15 of the 22 where it was neutral. On 6 shifts between two forms of a guest, mostly in heavily doped or implanted samples, r²SCAN's mean miss was 2.55 eV (89%), with every sign right. Most of that miss is from two shifts in SiO₂ between forms of opposite charge, which it made about 2.5 times too large.", "known_error": "In our tests in r²SCAN, a cell about twice as large moved 35 shifts at 16 charged defects by a mean 0.02 eV (1.5% of their mean size) and at most 0.08, and 12 shifts at 6 neutral ones by a mean 0.04 eV (6%) and at most 0.15, at a deep defect in silicon. A cutoff of 600 eV with harder PAW files for the light elements moved 20 shifts by a mean 0.01 eV (0.7%). Like atoms' core levels in the perfect cells differ by up to 0.04 eV, and mostly by under 0.01, so a shift of under 0.1 eV means little. Searching 61 defects again, with three times the random moves, found a lower state at 7 of their 183 stable charges (4%).", "notes": ["Any electrons in the empty site are counted in its neighbours' Bader charges, and can be shared out unevenly among like atoms, so only their sum is reliable.", "In our tests on a few gas molecules, the frozen core of this PAW file for Al put two Al 2p shifts a mean 0.15 eV (12%) off all-electron ΔSCF's in PySCF."], "lines": [{"line": "Al 2p", "atom": "Al2", "which": "the Al whose bonds the defect changes most, or one of several such, which is on or near a site of its own, 1.8 Å from the nearest part of the defect", "neighbours_in_r²SCAN": "3 N at 1.90 to 1.91 Å", "Bader_charge_in_r²SCAN_e": 1.79, "against": "the line of Al in the perfect crystal", "shift_eV": {"r²SCAN": -0.7, "HSE06": -0.62, "PBEsol": -0.64}, "agreement_between_methods": "The three methods agree on the sign. They span 0.08 eV, or 12% of their mean size.", "parts_in_r²SCAN_eV": {"initial_state": -0.25, "screening": -0.45}, "alignment_and_images_included_in_r²SCAN_eV": -0.92, "reference_sites_in_r²SCAN": [{"neighbours": "4 N at 1.89 to 1.90 Å", "Bader_charge_e": 2.4}]}, {"line": "N 1s", "atom": "N5", "which": "the N whose bonds the defect changes most, or one of several such, which is on or near a site of its own, 2.1 Å from the nearest part of the defect", "neighbours_in_r²SCAN": "3 Al at 1.78 to 1.80 Å", "Bader_charge_in_r²SCAN_e": -2.32, "against": "the line of N in the perfect crystal", "shift_eV": {"r²SCAN": -2.61, "HSE06": -2.64, "PBEsol": -2.5}, "agreement_between_methods": "The three methods agree on the sign. They span 0.14 eV, or 5% of their mean size.", "parts_in_r²SCAN_eV": {"initial_state": -2.49, "screening": -0.12}, "alignment_and_images_included_in_r²SCAN_eV": -0.91, "reference_sites_in_r²SCAN": [{"neighbours": "4 Al at 1.89 to 1.90 Å", "Bader_charge_e": -2.4}]}, {"line": "Al 2p", "atom": "Al18", "which": "of the Al at and around the defect, the one with the largest initial-state shift, which is on or near a site of its own, 3.1 Å from the nearest part of the defect", "neighbours_in_r²SCAN": "4 N at 1.78 to 1.92 Å", "Bader_charge_in_r²SCAN_e": 2.4, "against": "the line of Al in the perfect crystal", "shift_eV": {"r²SCAN": -1.38, "HSE06": -1.39, "PBEsol": -1.34}, "agreement_between_methods": "The three methods agree on the sign. They span 0.05 eV, or 4% of their mean size.", "parts_in_r²SCAN_eV": {"initial_state": -1.37, "screening": -0.01}, "alignment_and_images_included_in_r²SCAN_eV": -0.9, "reference_sites_in_r²SCAN": [{"neighbours": "4 N at 1.89 to 1.90 Å", "Bader_charge_e": 2.4}]}], "structure_in_r²SCAN": {"shape": "A 4-fold site of N is empty. A 4-fold site of Al is empty. The two empty sites are 1.89 Å apart.", "largest_force_eV_per_Å": 0.03, "triplet_above_the_closed_shell_at_this_structure_and_k_point_eV": 3.18, "nearest_and_most_shifted_atoms": {"columns": "atom, x, y and z (Å from the defect's middle), Bader charge (e), and initial-state shift (eV; Al 2p and N 1s) from its own site in the perfect crystal, or for one of the defect's own atoms from its reference", "rows": ["Al1 -2.279 0.408 0.266 +1.86 -0.26", "Al2 -0.790 -2.180 0.263 +1.79 -0.25", "Al3 -0.774 -0.448 -2.134 +1.94 -0.27", "N4 2.485 -0.548 -0.335 -2.32 -2.47", "N5 0.771 2.426 -0.336 -2.32 -2.49", "N6 0.771 0.444 2.540 -2.34 -2.26", "Al7 2.326 -0.447 -2.122 +2.39 -1.30", "Al8 0.778 2.239 -2.124 +2.39 -1.30", "N9 -0.783 -2.229 2.167 -2.41 -0.62", "N10 0.761 0.439 -2.760 -2.40 -0.80", "N11 -2.320 0.436 2.170 -2.41 -0.63", "Al12 0.779 2.227 2.765 +2.40 -1.25", "Al13 2.319 -0.440 2.765 +2.40 -1.24", "N14 -2.328 0.439 -2.773 -2.40 -0.53", "N15 -0.778 -2.239 -2.774 -2.41 -0.53", "Al16 3.847 0.435 0.294 +2.40 -1.34", "Al17 2.301 3.115 0.295 +2.40 -1.36", "Al18 -0.742 3.131 0.295 +2.40 -1.37", "Al19 2.338 -2.210 0.296 +2.39 -1.35"]}, "primitive_cell_Å": ["3.1071 0.0000 0.0000", "-1.5536 2.6908 0.0000", "0.0000 0.0000 4.9789"], "supercell_matrix": [[-4, 0, 0], [1, -2, 2], [2, 5, 0]], "nearest_image_Å": 12.4}, "run_times": ["r²SCAN relaxation in VASP, with core levels and a triplet's single point (158 atoms): 488 s on 16 vCPUs (AMD EPYC).", "r²SCAN relaxation of the perfect cell in VASP, with core levels (160 atoms): 205 s on 16 vCPUs (AMD EPYC).", "r²SCAN single point in VASP, and its Bader charges in critic2, 2 runs (158 to 160 atoms): 245 to 588 s each on 16 vCPUs (AMD EPYC).", "r²SCAN single points without a core hole and with each, in VASP, from a semilocal warm-up, 3 runs (158 to 160 atoms): 252 to 860 s each on 16 vCPUs (AMD EPYC).", "HSE06 single point without a core hole, in VASP, from a semilocal warm-up, 2 runs (158 to 160 atoms): 529 to 627 s each on 16 vCPUs (AMD EPYC, Intel Xeon).", "HSE06 single point with a core hole, in VASP, from a semilocal warm-up, 5 runs (158 to 160 atoms): 346 to 616 s each on 16 vCPUs (AMD EPYC, Intel Xeon).", "PBEsol single points without a core hole and with each, in VASP, from a semilocal warm-up, 3 runs (158 to 160 atoms): 89 to 242 s each on 16 vCPUs (Intel Xeon).", "PBEsol single point without a core hole, in VASP, from a semilocal warm-up (160 atoms): 59 s on 16 vCPUs (Intel Xeon)."]}